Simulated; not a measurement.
{"formula": "NaAu(IO3)4", "space_group": "P1", "property": "point defect", "of": {"defect": "C on O's site", "site": ["O", "1a", 0.1112, 0.7863, 0.2296]}, "method": {"name": "r²SCAN supercell at one k-point, searched from several starting structures in PBEsol, corrected for its size, and set against HSE06's band edges", "program": "VASP 6.6.1, with our DFT code for the band edges and the permittivity, and pydefect 0.10.1 for the correction", "known_error": "Twenty-four acceptors' levels were 0.26 eV from measured ones on average, and mostly too deep; formation energies were 0.5 eV off for Schottky and Frenkel pairs, nearly all in halides, and a like calculation of neutral oxygen vacancies was 0.8 eV off."}, "notes": ["Only the nearest neighbours are listed, so longer bonds may be left out.", "The remaining notes are on the crystal's structure and ground state.", "A real form can lie above another if it is made at high pressure or temperature. DFT can also misrank two forms, as r²SCAN puts rutile above anatase, and hcp Co above bcc.", "In our tests on compounds of Rh, Ir, Pd, Pt or Au with oxygen or a halogen, the gap in r²SCAN was typically 30 to 50% narrower than HSE06's, which may itself be too wide."], "caution": "Some of these results are doubtful; see the notes after them.", "values": {"stable_charges": null, "transition_levels": null, "formation_energy_with_fermi_level_at_valence_band_top_eV": null, "formation_energy_with_fermi_level_in_mid_gap_eV": null}, "structure": {"cell": {"a": 5.56, "b": 7.022, "c": 8.223, "alpha": 106.17, "beta": 95.71, "gamma": 110.17}, "sites": [["Na", "1a", -0.0083, -0.007, 0.0094], ["Au", "1a", 0.2297, 0.0044, 0.464], ["I", "1a", 0.3263, 0.6311, 0.1607], ["I", "1a", 0.331, 0.7065, 0.6967], ["I", "1a", 0.6397, 0.3518, 0.8476], ["I", "1a", 0.708, 0.3058, 0.3309], ["O", "1a", 0.0369, 0.382, 0.0881], ["O", "1a", 0.089, 0.7833, 0.5749], ["O", "1a", 0.1112, 0.7863, 0.2296], ["O", "1a", 0.1803, 0.7228, 0.8811], ["O", "1a", 0.3134, 0.233, 0.691], ["O", "1a", 0.3508, 0.2209, 0.3452], ["O", "1a", 0.4657, 0.6452, 0.3725], ["O", "1a", 0.4893, 0.3127, 0.0283], ["O", "1a", 0.6051, 0.9645, 0.7715], ["O", "1a", 0.6492, 0.6214, 0.8821], ["O", "1a", 0.7081, 0.046, 0.221], ["O", "1a", 0.8456, 0.3395, 0.5509]], "relaxed_in": "r²SCAN", "starting_structure": "a measured one from the Crystallography Open Database"}, "ground_state": {"method": "r²SCAN", "program": "our DFT code", "energy_above_hull_meV_per_atom": 7, "magnetic_order": "none"}, "notes_on_the_results": {"notes": ["Charges from +4 to −2 were calculated, in a supercell of 72 atoms whose images lie 10.4 Å apart. There, at one mean-value k-point, away from Γ, VASP relaxed 25 defect structures with PBEsol, and then, with r²SCAN, the best at each charge that the defect held. A relaxation stops, often at its first step in the second functional, once it is predicted to gain under 4 meV more in the first or 8 meV in the second, and that gain is counted. One that runs out of steps may have up to 50 meV left. The size correction (after Kumagai and Oba) uses a static permittivity of 7.1 to 10.3 by axis. Of three sites it is on the one that is lowest at a charge of −2, by 0.40 and 0.99 eV in PBEsol. Its other charges were started only there, and on another site its levels may differ. Of the twelve sites that O has, only three were calculated.", "The band edges are HSE06's, by our DFT code, 3.6 eV apart. Aligned by the mean electrostatic potential, HSE06's valence-band top lies 0.65 eV below r²SCAN's, and its conduction-band bottom 0.41 eV above r²SCAN's, whose gap is 2.53 eV with the supercell's settings. These values leave out spin–orbit coupling, which hardly changes the ground state's gap. Unless it is said below, a deep level stays put while those edges move, so its depth changes by that edge's shift.", "The defect's levels aren't settled, since at a charge of +4 and −2 the whole cell rearranged. Started from the same rearrangement, the perfect supercell gains nothing that matters in PBEsol, so the rearrangement is the defect's own, and reaches too far for this cell.", "The study goes on without counting those runs of the defect, so none of the numbers below is settled. That leaves no calculated state at a charge of +4, though one there may be stable. It may lie far lower, so any formation energy below may be far too high, and any charge beyond those that were calculated is a guess. As the Fermi level rises through the gap, the defect's charge goes from +3 to 0. (+3/0) lies 1.71 eV above the valence-band top and 1.88 eV below the conduction-band bottom. It takes more than one electron at once (negative U), and there the charge +2 lies 0.10 eV higher and +1 lies 0.31 eV higher.", "At a charge of 0, it has 1 O at 1.18 Å and 1 Au at 1.97 Å, where O had 1 I at 1.91 Å and 1 Au at 1.98 Å (of which 1 I is now 2.20 Å away), and lies 0.4 Å off the site, and one O atom has moved 3.4 Å off its site. At a charge of +3, with one unpaired electron and 67% of the atoms' spin on one I and one O, it has 2 O at 1.22 to 1.31 Å and 1 Au at 1.99 Å, where O had 1 I at 1.91 Å and 1 Au at 1.98 Å (of which 1 I is now 2.86 Å away), and lies 1.3 Å off the site, and one I atom has moved 1.8 Å away from the defect's site.", "Formation energy, not settled: 5.94 eV with the Fermi level in mid-gap (0.81 eV at the valence-band top and 5.94 eV at the conduction-band bottom), with chemical potentials, counted from the elements at 0 K, of −4.09 eV for C and 0.00 eV for O, in equilibrium with solid Au₂O₃ from the Materials Project, solid CO₂ from the Materials Project and solid NaIO₃ from the Materials Project. By these energies the crystal can't form from I₂ and O₂ at 1000 K and 1 bar (−1.06 eV for I and −1.10 eV for O), so the growth that needs the least of those gases is taken, whether or not it is the best.", "At a charge of +2 the defect can capture a hole from the valence-band top, which frees 1.81 eV. Its luminescence isn't settled, since its levels aren't, so these numbers are only for information. The atoms then move, by 15.7 amu^½ Å in mass-weighted distance, and give 1.96 eV to phonons, which is more than that, so it gives off no light. Of that relaxation, 0.36 eV is the correction for the cell's size, mostly for the ions' polarisation beyond it. The motion and its forces are only those within the cell. By the forces that set off that motion, the phonons' mean energy is 15 meV, and so the Huang–Rhys factor is 134. The two states' parabolas cross 0.00 eV up, which is the classical barrier to capture without light. Any error in HSE06's gap passes into these energies. This capture is at the level (+3/+2), 1.81 eV above the valence-band top and 1.78 eV below the conduction-band bottom. That isn't among the levels above, since the state at a charge of +2 misses being stable by 0.10 eV where it comes nearest. In that state, it has 1 O at 1.16 Å and 1 Au at 2.01 Å, where O had 1 I at 1.91 Å and 1 Au at 1.98 Å (of which 1 I is now 2.35 Å away), and lies 0.9 Å off the site, and one I atom has moved 1.6 Å away from the defect's site.", "At a charge of +4 and −2 at least one starting structure didn't settle, or rearranged the whole cell, and is left out.", "These further numbers aren't settled. States at a charge of +4 and −2 aren't counted, since the whole cell rearranged. If they are counted, then by r²SCAN's own states, at +4, +3, +2, +1, 0, −1 and −2, (+4/+3) lies 1.45 eV above the valence-band top, and (0/−2) lies 0.58 eV below the conduction-band bottom.", "The remaining notes are on the crystal's structure and ground state.", "The crystal lies 7 meV per atom above another structure of this formula, a measured one (COD 4336341) in space group P2_1/c."]}, "run_times": {"this_property": ["Our DFT code, r²SCAN single point (18 atoms, 48 k-points): 43 s on 4 vCPUs (Intel Xeon).", "Our DFT code, HSE06 single point with band energies (18 atoms, 48 k-points, bands at 5 k-points): 3.5 min on 16 vCPUs (AMD EPYC).", "Our DFT code, r²SCAN single point with band energies (18 atoms, 72 k-points, bands at 4 k-points): 12 s on 16 vCPUs (AMD EPYC).", "Our DFT code, r²SCAN DFPT Γ-point phonons, permittivity and Born charges with their ground state (18 atoms, 60 k-points, further k-points of its own for the field's response): 1.8 min on 16 vCPUs (AMD EPYC).", "pydefect, finite-size charge corrections, 30 runs: 2 to 4 s each on 4 vCPUs (AMD EPYC), summing to 93 s.", "Its runs, timed or not, include those on the perfect crystal, and any on an element, but not those behind its hull of competing phases."]}}